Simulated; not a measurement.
{"formula": "LiSn2As2", "space_group": "R-3m", "property": "sound speeds, the Debye temperature, and rough estimates of the thermal conductivity", "method": {"name": "Christoffel's equation for sound, starting from the crystal as relaxed in vdW-DF-cx", "program": "VASP 6.6.1", "run_in": "vdW-DF-cx", "by_quantity": ["Debye temperature, longitudinal speed of sound, transverse speed of sound: vdW-DF-cx, from the elastic constants"], "in_general": "The elastic constants, from strained cells in the ground state's own method, give the speeds and the Debye temperature. Cahill's model gives the conductivity of a glass, and Slack's formula a rough one for the crystal, with no scattering calculated and the anharmonicity guessed from Poisson's ratio. In our test on 51 measured crystals, with r²SCAN's elastic constants, Slack's was typically off by a factor of 2.6, either way. The ground state's own program gives the stresses. Our own scripts fit the elastic constants to them, and apply the published formulas.", "caveats": ["The real crystal has Sn in place of some of this Li. This is the ideal LiSn₂As₂."]}, "structure": {"cell": {"a": 3.992, "c": 25.097}, "sites": [["Li", "3a", 0, 0, 0], ["Sn", "6c", 0, 0, 0.2142], ["As", "6c", 0, 0, 0.3964]], "relaxed_in": "vdW-DF-cx", "starting_structure": "a calculated one, made by putting other elements into a structure from the Materials Project or the Crystallography Open Database and relaxing it with the learned potential PET-OMat"}, "values": {"longitudinal_sound_speed_of_a_polycrystal_in_km/s": 3.52, "shear_sound_speed_of_a_polycrystal_in_km/s": 1.98, "Debye_mean_of_the_sound_speeds_in_km/s": 2.17, "highest_sound_speed_in_any_direction_in_km/s": 4.06, "lowest_sound_speed_in_any_direction_in_km/s": 1.74, "acoustic_impedance_of_a_polycrystal_in_MRayl": 19.9, "Debye_temperature_from_the_elastic_constants_in_K": 227, "least_lattice_thermal_conductivity_at_300_K_by_Cahill's_model_in_W/(m_K)": 0.49, "lattice_thermal_conductivity_at_300_K_by_Slack's_formula_in_W/(m_K)": null}, "notes_on_the_results": {"notes": ["Sound, from the elastic constants by VASP's vdW-DF-cx: in a polycrystal 3.52 km/s lengthwise and 1.98 in shear, from a bulk modulus of 40.4 GPa, a shear modulus of 22.3 GPa and a density of 5.67 g/cm³. Its acoustic impedance is 19.9 MRayl.", "The three waves' speeds in km/s are 4.06, 2.30 and 1.74 along a; 2.88, 1.74 and 1.74 along c. Over all directions they range from 1.74 to 4.06.", "Debye temperature: 227 K, from a mean speed of 2.17 km/s, which is over the single crystal's directions and weights the slowest waves most.", "Cahill's model gives 0.49 W/(m K) at 300 K for the conductivity that its lattice would have as a glass, which is roughly the least that it could have.", "In vdW-DF-cx it is a metal, whose electrons carry and scatter heat, so Slack's estimate is left out."]}, "run_times": {"this_calculation": ["The learned potential PET-OMat, finite-difference Hessian to precondition DFT's relaxation, 4 runs (5 atoms): 8 to 9 s each on 4 vCPUs (AMD EPYC), summing to 34 s.", "VASP, vdW-DF-cx relaxation in a fixed cell for the elastic constants, 4 runs (5 atoms, 17×17×17 k-mesh): from 38 min (3 steps) to 1.7 h (4 steps) on 16 vCPUs, summing to 3.9 h.", "Together these used 63 vCPU-hours."]}}